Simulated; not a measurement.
{"formula": "LaNi3Zn2", "space_group": "P6/mmm", "property": "electric field gradients and quadrupole couplings", "method": {"name": "r²SCAN", "program": "our DFT code", "known_error": "In our tests on 74 crystals, 83 quadrupole couplings of various elements lay typically 10% from the measured ones, and within 25% four times in five, though small ones can be far off."}, "notes": ["The gradients are for atoms at rest. Vzz is the tensor's principal value of largest size. A coupling is the size of eQVzz/h, for the isotope's tabulated quadrupole moment Q (Stone, IAEA, INDC(NDS)-0833, 2021).", "The gradient at Ni is less sure than the known error says. In our repeats of gradients over 0.3 × 10²¹ V/m² that passed our other checks, our DFT code's and VASP's sizes differed by over a quarter at 17 of 48 sites of Ni and 12 of 44 of Ir, against 4% of all others."], "caution": "Some of these results are doubtful; see the notes after them.", "structure": {"cell": {"a": 5.237, "c": 3.846}, "sites": [["La", "1a", 0, 0, 0], ["Ni", "3g", 0.5, 0, 0.5], ["Zn", "2c", "1/3", "2/3", 0]], "relaxed_in": "r²SCAN", "starting_structure": "a calculated one from the Materials Project"}, "values": {"sites": {"La": {"Vzz_1e21_V_per_m2": 9.85, "asymmetry": 0.0, "Vzz_axis": "along c", "isotope": "139La", "quadrupole_coupling_size_MHz": 49.1, "highest_NQR_line_MHz": 10.5}, "Ni": {"Vzz_1e21_V_per_m2": -2.68, "asymmetry": 0.55, "isotope": "61Ni", "quadrupole_coupling_size_MHz": 10.5, "highest_NQR_line_MHz": 5.51}, "Zn": {"Vzz_1e21_V_per_m2": -6.37, "asymmetry": 0.0, "isotope": "67Zn", "quadrupole_coupling_size_MHz": 18.8, "highest_NQR_line_MHz": 5.63}}}, "ground_state": {"method": "r²SCAN", "program": "our DFT code", "energy_above_hull_meV_per_atom": 30, "magnetic_order": "none"}, "repeats": [{"of": "a calculation of field gradients", "report": ["Electric field gradients at La, by VASP in r²SCAN, for the crystal at rest. Vzz is the tensor's principal value of largest size, in 10²¹ V/m², and η its asymmetry. C_Q is the size of eQVzz/h, for ¹³⁹La, which has spin 7/2 and Q = +206 mb. Every atom is held where it was in our DFT code's calculation of the field gradients.", "La: Vzz = +9.63 along c and η = 0, so ¹³⁹La has C_Q = 48.0 MHz and its highest NQR line at 10.3 MHz.", "Vzz at other sites: Ni −2.62, Zn −5.84.", "In our tests in r²SCAN, gradients of over 10²¹ V/m² differed between the two codes by 2.5% in the median, and by 14% or more at one site in ten.", "The number of sites follows from the structure, which the repeat holds, so it isn't checked."]}], "notes_on_the_results": {"notes": ["At Ni and Zn, a coarser mesh of k-points may change the gradient by up to a quarter, or by 0.04 × 10²¹ V/m² where it is small.", "The remaining notes are on the crystal's structure and ground state.", "The crystal lies 30 meV per atom above another structure of this formula, one built by analogy with a form of TbNi₃Ga₂, in space group P6/mmm too but with its atoms arranged differently."]}, "run_times": {"this_property": ["Our DFT code, r²SCAN single point with electric field gradients, 2 runs (6 atoms): 19 s (2,448 k-points) and 60 s (5,376 k-points) on 4 vCPUs."]}}